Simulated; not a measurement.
{"formula": "CeMg2Ni9", "space_group": "R-3m", "property": "electric field gradients and quadrupole couplings", "method": {"name": "r²SCAN", "program": "our DFT code", "known_error": "In our tests on 74 crystals, none a known magnet or with a U, 83 quadrupole couplings lay typically 10% from the measured ones, but small ones can be far off, and in four salts with nearly degenerate d orbitals Fe's Mössbauer splittings were mostly 1.6 to 3 times too large."}, "notes": ["The gradients are for atoms at rest. Vzz is the tensor's principal value of largest size. A coupling is the size of eQVzz/h, for the isotope's tabulated quadrupole moment Q (Stone, IAEA, INDC(NDS)-0833, 2021). A site's number counts its element's sites in the structure's order.", "Spin–orbit coupling is left out, which can move the gradients at and beside Ce. In our tests it moved some heavy elements' by next to nothing, and Bi's in Bi₂Se₃ by over half.", "The gradients are those of the magnetic state, whose order, uneven filling of the orbitals or slight distortion can give a site a gradient or an asymmetry that the structure's symmetry forbids. Where it makes a site's atoms differ, the largest is given. An NQR line leaves out the hyperfine field of that order, which would split it.", "The remaining notes are on the crystal's structure and ground state.", "r²SCAN leaves the 4f electron of trivalent Ce at the Fermi level, which can make an insulator a metal. A partly filled 4f shell has several states in r²SCAN, and a calculation can end in one that is up to 0.1 eV per atom above the lowest."], "caution": "Some of these results are doubtful; see the notes after them.", "values": {"sites": {"Ce": {"Vzz_1e21_V_per_m2": null}, "Mg": {"Vzz_1e21_V_per_m2": 0.07, "asymmetry": 0.0, "Vzz_axis": "along c", "isotope": "25Mg", "quadrupole_coupling_size_MHz": 0.353, "highest_NQR_line_MHz": 0.106}, "Ni1": {"Vzz_1e21_V_per_m2": -0.32, "asymmetry": 0.0, "isotope": "61Ni", "quadrupole_coupling_size_MHz": 1.24, "highest_NQR_line_MHz": 0.618}, "Ni2": {"Vzz_1e21_V_per_m2": -3.59, "asymmetry": 0.0, "isotope": "61Ni", "quadrupole_coupling_size_MHz": 14.1, "highest_NQR_line_MHz": 7.03}, "Ni3": {"Vzz_1e21_V_per_m2": -2.46, "asymmetry": 0.33, "isotope": "61Ni", "quadrupole_coupling_size_MHz": 9.64, "highest_NQR_line_MHz": 4.91}}}, "structure": {"cell": {"a": 4.812, "c": 23.494}, "sites": [["Ce", "3a", 0, 0, 0], ["Mg", "6c", 0, 0, 0.1447], ["Ni", "3b", 0, 0, 0.5], ["Ni", "6c", 0, 0, 0.3341], ["Ni", "18h", 0.1651, 0.8349, 0.2486]], "relaxed_in": "r²SCAN", "starting_structure": "a calculated one from the Materials Project"}, "ground_state": {"method": "r²SCAN", "program": "our DFT code", "energy_above_hull_meV_per_atom": 0, "magnetic_order": "ferrimagnetic"}, "notes_on_the_results": {"notes": ["In 10²¹ V/m², Vzz comes out as +4.52 (asymmetry 0.00) at Ce. That isn't given as a value, since the f shell may be partly filled, and this calculation can't be relied on for which of its orbitals are filled.", "The gradient at Ni1, Ni2 and Ni3 is less sure than the known error says. In our repeats of gradients over 0.3 × 10²¹ V/m² that passed our other checks, our DFT code's and VASP's sizes differed by over a quarter at 17 of 48 sites of Ni and 12 of 44 of Ir, against 4% of all others.", "At Ni1, Ni2 and Ni3, a coarser mesh of k-points may change the gradient by up to a quarter, or by 0.04 × 10²¹ V/m² where it is small.", "The remaining notes are on the crystal's structure and ground state.", "DFT often gives a metal weak moments that the real one lacks, so this one's may not be real."]}, "run_times": {"this_property": ["Our DFT code, r²SCAN single point with electric field gradients, 2 runs (12 atoms, spin-polarised): 26 s (500 k-points) and 54 s (1,323 k-points) on 16 vCPUs (AMD EPYC)."]}}